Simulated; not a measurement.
{"formula": "La4GaTe2Se", "space_group": "P2/m", "property": "orbital make-up of the electronic states", "method": {"name": "r²SCAN+rVV10, with Löwdin's projections of the states", "program": "our DFT code", "known_error": "In our tests on 61 crystals, our DFT code and VASP agreed within 0.05 eV on a centre and 1 point on a share nine times in ten, but another choice of orbitals often changes a share by 10 to 60% of itself, and typically moves a centre by 0.1 eV, or by 0.3 for an early metal's d and 0.7 for a metal's p."}, "notes": ["Our DFT code projects the states on free atoms' orbitals, made orthogonal by Löwdin's method, and our own script averages over energy, so counts and shares are approximate.", "A shell's centre is the mean energy of the middle 80% of its filled states, over all its element's atoms, and its marks are the means around their 10% and 90% points. Its count includes its share of the bonds, so a formally empty shell has one too.", "Energies are from the Fermi level, and states are counted down to −12 eV, or −17 for La 5d, Ga 4s, Ga 4p, Te 5s, Te 5p and Se 4p. A shell may have gaps between its marks, so its centre is a mean and needn't be a level. Weight in a distant band can pull a mark far out, and the centre too.", "Densities of states are of both spins, and are converged to about 5%, except beside narrow peaks and in dips. Those at the Fermi level are averaged over about 0.1 eV, so beside a steep edge they take in its tail.", "The rest of the states lies in shells that aren't named, such as most elements' outer s, or in no orbital, as between the atoms. Most metals' empty p shells aren't projected on, so their neighbours' counts and shares take in part of that weight.", "The d shell of La is wide enough to take in part of the neighbours' states, so its weight in the filled states and at the Fermi level can be too high.", "The f shell of La is empty in the free atom, so its count is mixed in from other states, and its weight in the filled states and at the Fermi level depends much on the projection.", "These states are calculated without spin–orbit coupling, which would split Se 4p and Te 5p."], "structure": {"cell": {"a": 7.722, "b": 4.44, "c": 7.857, "beta": 108.99}, "sites": [["La", "2m", 0.2515, 0, 0.7714], ["La", "2n", 0.24, 0.5, 0.2303], ["Ga", "1a", 0, 0, 0], ["Te", "1f", 0, 0.5, 0.5], ["Te", "1g", 0.5, 0, 0.5], ["Se", "1e", 0.5, 0.5, 0]], "relaxed_in": "r²SCAN+rVV10", "starting_structure": "a calculated one from the Alexandria database"}, "values": {"filled_shells": {"La 5d": {"electrons_per_atom": 2.1, "centre_eV": -2.53, "lower_mark_eV": null, "upper_mark_eV": -0.4}, "La 4f": {"electrons_per_atom": 0.1, "centre_eV": -2.05, "lower_mark_eV": -4.4, "upper_mark_eV": -0.2}, "Ga 4s": {"electrons_per_atom": 1.2, "centre_eV": -5.55, "lower_mark_eV": -5.8, "upper_mark_eV": -4.2}, "Ga 4p": {"electrons_per_atom": 2.3, "centre_eV": -0.8, "lower_mark_eV": -1.8, "upper_mark_eV": -0.4}, "Te 5s": {"electrons_per_atom": 1.6, "centre_eV": -11.89, "lower_mark_eV": -12.0, "upper_mark_eV": -11.8}, "Te 5p": {"electrons_per_atom": 4.4, "centre_eV": -3.59, "lower_mark_eV": -4.5, "upper_mark_eV": -3.0}, "Se 4p": {"electrons_per_atom": 4.5, "centre_eV": -4.18, "lower_mark_eV": -4.7, "upper_mark_eV": -3.3}}, "states_at_the_fermi_level_per_eV_per_atom": 0.5, "mean_states_per_eV_per_atom_in_ranges_from_the_fermi_level": {"−1.5 to 0 eV": 0.58, "−0.3 to 0 eV": 0.38, "0 to 0.3 eV": 0.49, "0 to 1.5 eV": 0.94}, "shares_at_the_fermi_level_percent": {"La 5d": 64, "Ga 4p": 15, "La 4f": 11, "Te 5p": 5, "Se 4p": 1, "the rest": 4}, "states_at_the_fermi_level_per_eV_per_atom_of_its_element": {"La 5d": 0.63, "La 4f": 0.11, "Ga 4s": 0.002, "Ga 4p": 0.59, "Te 5s": 0.003, "Te 5p": 0.094, "Se 4p": 0.04}}, "ground_state": {"method": "r²SCAN+rVV10", "program": "our DFT code", "energy_above_hull_meV_per_atom": 19, "magnetic_order": "none"}, "notes_on_the_results": {"notes": ["Part of La 5d lies far down, among the s bands, which pull its lower mark down to −7.2 eV, so that isn't given as a value.", "Within 1.5 eV of the Fermi level the density of states, per eV and atom and averaged over about 0.1 eV, is highest (3.62) at the upper end of that range. Unaveraged, it is under 0.002, as in a gap or a very light band, from about −2.64 to −1.39 eV."]}, "run_times": {"this_property": ["Our DFT code, r²SCAN+rVV10 single point with density of states (8 atoms, 200 k-points, 1,215-point k-mesh for the density of states): 42 s on 16 vCPUs (AMD EPYC)."]}}